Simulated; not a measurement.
{"step": "SiF3I* → SiF3* + I*", "face": "tetragonal MoSi₂(112)", "about": "Part of a network of reactions for the thermal atomic layer deposition of MoSi2 on itself. The slab was cut from the crystal at rev-vdW-DF2's lattice (a = 3.215, c = 7.867 Å), and is 8.3 Å thick, with its lowest 57% of atoms held and Si outermost. In rev-vdW-DF2 it had the lowest surface energy of 19 endings of 9 low-index faces that aren't polar, each in its smallest cell, at chemical potentials midway between those of the film's equilibria with its two neighbouring solids. In rev-vdW-DF2's tests of this slab with Cl, CO and an adatom, a finer k-mesh than the energies' moved an energy of adsorption by up to 0.02 eV (1.8%), a wider cell (where the site was the same) by 0.03 eV (2.3%), and more held layers by 0.09 eV (7.4%), where the percentages are of those energies' mean size. Its outer atoms shift off their symmetric places, in patterns that lie within 0.02 eV a cell of one another. The film is taken to be this form of the crystal, though it may grow in another, or be amorphous.", "method": "Plane-wave PAW DFT in our DFT code. rev-vdW-DF2 made the structures and vibrations, from starts that learned potentials proposed, and r²SCAN+rVV10, optB88-vdW and RPBE are single points on those structures. optB88-vdW is close kin to rev-vdW-DF2, so their agreement shows little, and RPBE has no dispersion, so it binds large fragments too weakly. A star marks what is adsorbed. Each fragment is alone in its cell on a clean face, where a film that grows is crowded and rough. Energies are electronic, with no zero-point energy unless they say so. The slab is Mo24Si60, with its lowest 48 atoms held, in a cell of 1.24 nm² by 27.5 Å, with a dipole correction. Its k-mesh is 2×2 shifted for structures and 3×3 for energies, which are extrapolated from a Gaussian smearing of 0.2 eV. Each energy had a search for lower electronic states. rev-vdW-DF2's also tested for a magnet, and the other methods have spin only where it found one. Wavenumbers are with the slab held still, so by the reduced mass the stretch of a bond to one of its atoms is too low, by up to about half where that atom is much the lighter. Reactants and products are each at their lowest found, and apart, from runs that aren't among those timed here. For a metal complex that any cycle doses, a whole silane, H2, O2, O3 and N2O, that is only among the forms in which it lands from the gas. Free molecules and solids were relaxed in rev-vdW-DF2 too, in cells and meshes of their own, and each method has one cutoff for them and the slab. Atoms count as bonded within 1.22 times the sum of their covalent radii plus 0.1 Å, and hollows of different stacking aren't told apart.", "search": "The learned potential PET-MAD began 18 scans and 40 guesses with the bonds half made, and refined the lowest, which it also tried at 24 other places. Another learned potential climbed from 32 copies of the lowest tops. DFT tried 3 of the lowest paths, and a lower one may exist. Moves between sites and conformers are taken to be faster than the step. One calculator jumped between all these structures, which is the likely cause of any warning on its trajectory's energy.", "known_errors": ["Against 15 barriers of small molecules on Ru, Rh, Ir and NiAl, derived from measurements (three are those of functionals that match molecular beams, one of them RPBE), the mean absolute error was 0.41 eV (46% of the mean size) in rev-vdW-DF2, 0.50 (55%) in r²SCAN+rVV10, 0.35 (39%) in optB88-vdW and 0.16 (18%) in RPBE. On average rev-vdW-DF2 put the 7 from the gas 0.56 eV (77%) too low, the 5 splittings on the surface 0.29 eV (31%) too low and the 3 recombinations 0.28 eV (22%) too high. In rev-vdW-DF2, 29 differences between them of over 0.2 eV (0.87 on average) were 58% off, and 86% had the right sign. So rev-vdW-DF2 missed our pass mark (0.2 eV and 25%, with differences under 50% off and 85% right in sign). RPBE met it. Trends between faces are barely tested. No measured case had a halogen, a precursor or a large ligand, or was on Mo or a silicide.", "A random 162 steps were searched again on PET-MAD alone, about three times as hard and from another seed. In rev-vdW-DF2 its top was over 0.1 eV lower (about 14% of a typical barrier) in 24, and that much higher in 11. Only 10 of the lower ones were converged saddles that lead to the products, and those were at most 0.5 eV lower.", "As a test of the program alone, VASP made r²SCAN+rVV10 single points on the same structures for 1099 steps of smaller fragments without spin. Its barriers differed from our DFT code's by a mean 0.004 eV (0.6% of their mean size), and by at most 0.03."], "outcome": "The top is a saddle that was converged on DFT's forces, with a negative curvature along its mode. DFT relaxations from its two sides gave the structures before and after it. Those could stop at 0.05 eV/Å, so either may be a shelf and no true minimum.", "top_above_the_reactants_eV": {"rev-vdW-DF2": 0.32, "r²SCAN+rVV10": 0.39, "optB88-vdW": 0.31, "RPBE": 0.47, "range": "0.16 eV, 43% of their mean size (0.08 eV without RPBE)"}, "top_above_the_free_molecule_eV": {"rev-vdW-DF2": -0.05, "r²SCAN+rVV10": -0.01, "optB88-vdW": -0.15, "RPBE": 0.62, "range": "0.77 eV, 371% of their mean size (0.14 eV without RPBE)", "signs": "differ, but only by RPBE's"}, "reaction_energy_eV": {"rev-vdW-DF2": -1.41, "r²SCAN+rVV10": -1.5, "optB88-vdW": -1.41, "RPBE": -1.41, "range": "0.09 eV, 6% of their mean size (0.09 eV without RPBE)", "signs": "agree"}, "rates": {"about": "By transition-state theory, at kT/h over the highest in free energy of the top and the two sides, with no tunnelling, diffusion or count of equivalent paths. Where two fragments meet, a constant is per site, and is to be multiplied by both coverages. The adsorbate's atoms vibrate harmonically on a rigid slab, with imaginary modes and those under 50 cm⁻¹ raised to that, which understates the entropy of what is loosely bound.", "°C": [200, 300, 400], "forward": {"rev-vdW-DF2_zero_point_change_to_the_top_eV": -0.02, "rev-vdW-DF2_prefactor_over_the_top_at_300_°C_per_s": "1.7e+12", "log10_rate_constant_per_s": {"rev-vdW-DF2": [9.0, 9.6, 10.0], "r²SCAN+rVV10": [8.3, 9.0, 9.5], "optB88-vdW": [9.1, 9.7, 10.1], "RPBE": [7.5, 8.3, 8.9], "range": [1.6, 1.4, 1.2], "range_without_RPBE": [0.8, 0.7, 0.6]}}, "backward": {"rev-vdW-DF2_zero_point_change_to_the_top_eV": -0.01, "rev-vdW-DF2_prefactor_over_the_top_at_300_°C_per_s": "2.3e+12", "log10_rate_constant_per_s": {"rev-vdW-DF2": [-5.9, -2.7, -0.4], "r²SCAN+rVV10": [-7.7, -4.2, -1.7], "optB88-vdW": [-5.9, -2.7, -0.4], "RPBE": [-7.5, -4.0, -1.6], "range": [1.8, 1.5, 1.3], "range_without_RPBE": [1.8, 1.5, 1.3]}}, "from_the_gas": {"about": "Of an ideal gas that is trapped at every collision, and then either leaves or takes this step, on 15 sites a nm².", "collisions_per_site_and_s_at_10_Pa": [5500.0, 5000.0, 4600.0], "log10_chance_per_collision": {"rev-vdW-DF2": [-3.7, -3.7, -3.6], "r²SCAN+rVV10": [-4.2, -4.1, -3.9], "optB88-vdW": [-2.7, -2.8, -2.8], "RPBE": [-10.9, -9.6, -8.6], "range": [8.2, 6.8, 5.8], "range_without_RPBE": [1.5, 1.3, 1.1]}}}, "in_rev-vdW-DF2": {"apart": {"SiF3I*": "no bond to the slab", "SiF3*": "Si to 1 Si", "I*": "I to 1 Si"}, "along_the_path": {"before": {"eV_against_the_top_on_the_structures_mesh": -0.33, "parting_Si2–I5_Å": 2.41, "bonded": "no bond to the slab"}, "top": {"eV_against_the_top_on_the_structures_mesh": 0.0, "parting_Si2–I5_Å": 2.54, "bonded": "Si to 1 Si"}, "after": {"eV_against_the_top_on_the_structures_mesh": -1.6, "parting_Si2–I5_Å": 4.99, "bonded": "Si to 1 Si; I to 1 Si"}}, "at_the_top": {"bonds_to_the_slab_Å": {"Si2–Si(s)": [2.77]}, "own_bonds_Å": {"F1–Si2": 1.61, "Si2–F3": 1.61, "Si2–F4": 1.61, "Si2–I5": 2.54}, "bader_charge_e": -0.26, "bader_charges_e": {"F1": -0.84, "Si2": 2.7, "F3": -0.86, "F4": -0.86, "I5": -0.39}, "work_function_eV": {"clean": 4.58, "with_it": 5.46}, "largest_move_of_a_slab_atom_Å": 0.16, "wavenumbers_cm-1": "75i 14 21 23 59 61 126 167 195 247 342 410 747 834 876", "structure_Å": "F1 0.00 0.00 4.49; Si2 -0.15 -0.10 2.89; F3 1.40 0.01 2.48; F4 -0.73 -1.60 2.78; I5 -1.68 1.92 2.77; Si(s) -0.48 -0.21 0.15"}}, "notes": ["SiF3I* is taken as it lands from the gas, with no full bond from its Si to the slab. A form with one may be much lower, and may be the one in which it lands on another face.", "In RPBE the reactant lies above the free molecule at this structure, so that method's rates here mean little."], "run_times": ["a search for a fragment's poses with the learned potential PET-MAD (89 atoms): 622 s on 16 vCPUs (AMD EPYC).", "a search for a step's saddles with the learned potential PET-MAD (89 atoms): 1,639 s on 16 vCPUs (Intel Xeon).", "rev-vdW-DF2 search for a saddle and its ends in our DFT code, with the learned potential PET-MAD choosing the steps, 2 runs (89 atoms): 420 to 1,936 s each on 16 vCPUs (AMD EPYC, Intel Xeon).", "rev-vdW-DF2 relaxation of a slab in our DFT code (84 atoms): 23 s on 16 vCPUs (AMD EPYC).", "rev-vdW-DF2 single point on a slab in our DFT code, with a search for lower electronic states, 3 runs (84 to 89 atoms): 18 to 501 s each on 16 vCPUs (AMD EPYC, Intel Xeon).", "r²SCAN+rVV10 single point on a slab in our DFT code, with a search for lower electronic states, 2 runs (84 to 89 atoms): 122 to 123 s each on 16 vCPUs (AMD EPYC).", "optB88-vdW single point on a slab in our DFT code, with a search for lower electronic states, 2 runs (84 to 89 atoms): 34 to 87 s each on 16 vCPUs (AMD EPYC, Intel Xeon).", "RPBE single point on a slab in our DFT code, with a search for lower electronic states, 2 runs (84 to 89 atoms): 23 to 32 s each on 16 vCPUs (AMD EPYC).", "searches for saddles and their ends with a learned potential, and not DFT (89 atoms): 8 s on one shared H100.", "rev-vdW-DF2 force constants of an adsorbate by finite differences in our DFT code (89 atoms): 653 s on 16 vCPUs (Intel Xeon)."]}